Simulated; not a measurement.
{"formula": "Ag2UO2(SeO3)2", "space_group": "P2_1/c", "property": "refractive index and optical absorption", "method": {"name": "r²SCAN by independent particles, moved to HSE06's gap, without excitons, local fields, phonons or spin–orbit coupling", "program": "dft", "known_error": "In our tests on 54 crystals with direct gaps over 1.2 eV, it missed the refractive index measured below the gap by 3% on average, while Abbe numbers were about a quarter too high, and absorption near the edge was often only half the measured."}, "notes": ["The onsets share the error of HSE06's gap.", "Coordinates of k are in the reciprocal axes of the conventional cell.", "The remaining notes are on the crystal's structure and ground state.", "Where empty 5f levels set the gap, that in r²SCAN can be far narrower than a hybrid functional's, and we haven't tested it against measurement.", "With spin–orbit coupling a gap in r²SCAN is usually too narrow, so it needn't be nearer the real one than the gap without."], "caution": "Some of these results are doubtful; see the notes after them.", "values": {"refractive_index_at_long_wavelengths": 1.95, "electronic_permittivity": 3.79, "refractive_index_at_589_nm": 2.0, "refractive_index_at_589_nm_by_polarisation": {"at 20° from c": 1.99, "along b": 2.0, "at 30° from a": 2.03}, "birefringence_at_long_wavelengths": 0.046, "birefringence_at_589_nm": 0.041, "abbe_number": 20, "onset_of_direct_absorption_at_1_per_μm_eV": 3.29, "onset_above_band_gap_eV": 0.02, "onset_of_direct_absorption_at_10_per_μm_eV": 3.6, "direct_absorption_at_589_nm_per_μm": 0, "efficiency_of_an_ideal_solar_cell_0.5_μm_thick_by_direct_absorption_percent": 2.2}, "structure": {"cell": {"a": 5.833, "b": 6.584, "c": 21.608, "beta": 99.77}, "sites": [["Ag", "4e", 0.2396, 0.1151, 0.3389], ["Ag", "4e", 0.2594, 0.5947, 0.0438], ["U", "4e", 0.2285, 0.0757, 0.1448], ["Se", "4e", 0.2439, 0.1557, 0.9756], ["Se", "4e", 0.2945, 0.5487, 0.2237], ["O", "4e", 0.0378, 0.6401, 0.5639], ["O", "4e", 0.0393, 0.6753, 0.3382], ["O", "4e", 0.1932, 0.2554, 0.5462], ["O", "4e", 0.1527, 0.7345, 0.6952], ["O", "4e", 0.3273, 0.1213, 0.4474], ["O", "4e", 0.3484, 0.0655, 0.6568], ["O", "4e", 0.424, 0.1306, 0.25], ["O", "4e", 0.4979, 0.5293, 0.63]], "relaxed_in": "r²SCAN", "starting_structure": "a measured one from the Crystallography Open Database"}, "ground_state": {"method": "r²SCAN", "program": "dft", "energy_above_hull_meV_per_atom": 0, "magnetic_order": "none"}, "notes_on_the_results": {"notes": ["Every transition is moved up by 1.61 eV, which makes the least direct gap 3.28 eV, as in HSE06. That is also its band gap, to within 0.02 eV.", "The transition across r²SCAN's least direct gap, at a point near k = (0.08, 0, −0.08), is weak: its Kane energy 2|p|²/m is 0.02 eV, as a mean over polarisations. Several states lie at each end, and the Kane energy is summed over those at one end. No transition at that point up to 3.0 eV higher has a mean Kane energy of 1 eV.", "Some polarisation reaches 1 per μm at 3.28 eV, and at 3.46 eV all of them do, a spread of 0.18 eV. The first polarisation lies along b and the last at 13° from a, 90° apart.", "Up to 10 eV, the mean ε₂, smoothed by 0.1 eV, has peaks of 1.6 at 3.8 eV and 4.0 at 8.9 eV.", "With an empty 5f shell, the real absorption can begin far under HSE06's gap. UO₃'s begins about 1 eV under it (Wei et al., Chem. Sci. 16, 6744, 2025), and uranyl salts absorb from 2.5 eV (Skrodzki et al., Sci. Rep. 8, 11629, 2018), though our HSE06 gives UO₂F₂ a gap of 5.0 eV. If p, d or f levels of uranium form a band edge, spin–orbit coupling mixes them, which can brighten a weak or forbidden transition, though not one that parity forbids, and can shrink the spread between polarisations. r²SCAN misplaces the f levels of uranium, so the transitions from or to them are unreliable.", "Spin–orbit coupling, which is left out, narrows the least direct gap by 0.26 eV, and may move the onsets by as much.", "A uranyl group also absorbs light from about 2.5 eV (Skrodzki et al., 2018, Sci. Rep. 8, 11629), by an excitation within the group, which a band gap leaves out.", "The remaining notes are on the crystal's structure and ground state.", "The ground state's band edges weren't searched for again with spin–orbit coupling, so its gap with that may be too wide."]}, "run_times": {"this_property": ["HSE06 single point with band energies (52 atoms, 12 k-points, bands at 8 k-points): 14 min on 32 vCPUs (Intel Xeon).", "r²SCAN single point with independent-particle optics (52 atoms, 24 k-points, 12-point k-mesh for the optics, 480 bands, k·p interpolation between the k-points): 2.0 min on 16 vCPUs (Intel Xeon).", "r²SCAN single point with independent-particle optics (52 atoms, 24 k-points, 1 k-point for the optics, 124 empty bands): 86 s on 16 vCPUs (Intel Xeon).", "Together these used 8.3 vCPU-hours."]}}